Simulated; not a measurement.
{"fragment": "cyclo[C(CH2CH3)(O)CHCHCHCH]", "formula": "C7H9O", "face": "Ir(100)", "about": "Part of a network of reactions for the thermal atomic layer deposition of Ir on itself. The slab was cut from the crystal at rev-vdW-DF2's lattice (a = 3.859 Å), and is 7.7 Å thick, with its lowest 60% of atoms held. In rev-vdW-DF2 its surface energy is 22% above that of the lowest face that was tried, (111). In rev-vdW-DF2's tests of this slab with Cl, CO and an adatom, a finer k-mesh than the energies' moved an energy of adsorption by up to 0.009 eV (0.5%), a wider cell (where the site was the same) by 0.02 eV (0.9%), and more held layers by 0.06 eV (3.3%), where the percentages are of those energies' mean size. This face is as it was cut. A real clean Ir(100) takes on a denser, nearly hexagonal top layer, which many adsorbates undo, and which wasn't calculated.", "method": "Plane-wave PAW DFT. rev-vdW-DF2 made the structures and vibrations, from starts that learned potentials proposed, and r²SCAN+rVV10, optB88-vdW and RPBE are single points on those structures. optB88-vdW is close kin to rev-vdW-DF2, so their agreement shows little, and RPBE has no dispersion, so it binds large fragments too weakly. A star marks what is adsorbed. Each fragment is alone in its cell on a clean face, where a film that grows is crowded and rough. Energies are electronic, with no zero-point energy unless they say so. The slab is Ir80, with its lowest 48 atoms held, in a cell of 1.19 nm² by 27.5 Å, with a dipole correction. Its k-mesh is 2×2 shifted for structures and 3×3 shifted for energies, which are extrapolated from a Gaussian smearing of 0.2 eV. Each energy had a search for lower electronic states. rev-vdW-DF2's also tested for a magnet, and the other methods have spin only where it found one. Free molecules and solids were relaxed in rev-vdW-DF2 too, in cells and meshes of their own, and each method has one cutoff for them and the slab. Atoms count as bonded within 1.22 times the sum of their covalent radii plus 0.1 Å, and hollows of different stacking aren't told apart. Wavenumbers are with the slab held still, so by the reduced mass the stretch of a bond to one of its atoms is too low, by up to about half where that atom is much the lighter.", "search": "The learned potential PET-MAD relaxed 112 starts, which were made by docking it at random sites. It then tried 96 changes to the lowest. Another learned potential relaxed 144 more starts. DFT relaxed 4 of the proposed structures.", "known_errors": ["Against 9 binding energies of H, O and small molecules on Ru, Rh and Ir, derived from measurements, the mean absolute error was 0.33 eV (29% of the mean size) in rev-vdW-DF2, 0.49 (43%) in r²SCAN+rVV10, 0.33 (29%) in optB88-vdW and 0.29 (25%) in RPBE. In rev-vdW-DF2, all of them were too strong. RPBE's error is mostly that of NH₃ and two alkanes, which it binds too weakly or not at all. In rev-vdW-DF2, 7 differences between them of over 0.2 eV (0.61 on average) were 25% off, and 100% had the right sign. So rev-vdW-DF2 missed our pass mark (0.2 eV and 25%, with differences under 50% off and 85% right in sign). Trends between faces are barely tested. No measured case had a halogen, a precursor or a large ligand, or was on Mo or a compound.", "A random 75 early fragments were searched again, about three times as hard and from another seed. In rev-vdW-DF2 that found a state over 0.1 eV lower (3% of a mean formation energy) in 6 of them, by at most 0.8 eV. The larger ones among them had had about 50 to 65 starts on PET-MAD, where later ones have 112."], "first_starts_that_became_something_else_on_PET-MAD": {"CH3CH2C(O)CHCHCHCH*": 12, "cyclo[C(CH2CH3)(O)CHCCHCH]* + H*": 8, "[CH3][CH2][C]12[CH][CH][CH][CH]1[O]2*": 6, "cyclo[C(CH2CH3)(O)CCHCHCH]* + H*": 4, "others": 4}, "formation_energy_eV": {"reaction": "7 CH4(g) + H2O(g) → cyclo[C(CH2CH3)(O)CHCHCHCH]* + 10.5 H2(g)", "rev-vdW-DF2": 4.89, "r²SCAN+rVV10": 5.39, "optB88-vdW": 4.92, "RPBE": 7.8, "range": "2.91 eV, 51% of their mean size (0.50 eV without RPBE)", "signs": "agree"}, "in_rev-vdW-DF2": {"bonded": "O to 2 Ir; C to 1 Ir (×4)", "bonds_to_the_slab_Å": {"O9–Ir(s)": [2.1, 2.1], "C10–Ir(s)": [2.13], "C12–Ir(s)": [2.23], "C14–Ir(s)": [2.23], "C16–Ir(s)": [2.13]}, "own_bonds_Å": {"C1–C5": 1.53, "C5–C8": 1.54, "C8–O9": 1.46, "C8–C10": 1.53, "C10–C12": 1.44, "C12–C14": 1.49, "C8–C16": 1.53, "C14–C16": 1.44}, "bader_charge_e": -0.52, "bader_charges_e": {"C1": 0.03, "C5": 0.05, "C8": 0.45, "O9": -0.92, "C10": -0.1, "C12": -0.1, "C14": -0.1, "C16": -0.1}, "work_function_eV": {"clean": 5.81, "with_it": 4.72}, "d_band_centre_of_the_bonded_atoms_when_clean_eV": -2.02, "largest_move_of_a_slab_atom_Å": 0.15, "wavenumbers_cm-1": "78 98 114 154 162 228 262 299 338 384 461 475 515 588 602 641 715 764 783 825 830 873 916 934 943 963 982 1032 1036 1061 1094 1154 1216 1258 1287 1305 1309 1333 1365 1418 1448 1452 2926 2954 2963 3013 3027 3045 3054 3067 3080", "poses_and_their_eV_above_it_on_the_structures_mesh": [["O to 2 Ir; C to 1 Ir (×4)", 0.0], ["O to 2 Ir; C to 1 Ir (×4)", 0.02], ["O to 1 Ir; C to 1 Ir (×4)", 0.08], ["O to 1 Ir; C to 1 Ir (×4)", 0.12]], "structure_Å": "C1 0.00 0.00 4.22; H2 -0.48 0.99 4.12; H3 0.35 -0.09 5.26; H4 0.88 -0.02 3.56; C5 -0.96 -1.15 3.89; H6 -0.45 -2.11 4.04; H7 -1.83 -1.14 4.57; C8 -1.48 -1.13 2.45; O9 -0.30 -1.13 1.59; C10 -2.39 -2.33 2.18; H11 -2.13 -3.28 2.65; C12 -3.76 -1.87 2.10; H13 -4.61 -2.44 2.49; C14 -3.76 -0.39 2.10; H15 -4.61 0.18 2.49; C16 -2.40 0.07 2.18; H17 -2.15 1.03 2.64; Ir(s) -0.20 -2.57 0.06; Ir(s) -0.20 0.30 0.06; Ir(s) -2.95 -2.54 0.14; Ir(s) -2.95 0.28 0.14"}, "run_times": ["a search for a fragment's poses with the learned potential PET-MAD (97 atoms): 939 s on 16 vCPUs (Intel Xeon).", "relaxations with a learned potential, and not DFT (97 atoms): 19 s on one shared H100.", "rev-vdW-DF2 relaxation of a slab, 5 runs (80 to 97 atoms): 58 to 960 s each on 16 vCPUs (AMD EPYC, Intel Xeon).", "rev-vdW-DF2 single point on a slab, with a search for lower electronic states, 4 runs (80 to 97 atoms): 70 to 673 s each on 16 vCPUs (AMD EPYC, Intel Xeon).", "r²SCAN+rVV10 single point on a slab, with a search for lower electronic states, 2 runs (80 to 97 atoms): 261 to 329 s each on 16 vCPUs (AMD EPYC).", "optB88-vdW single point on a slab, with a search for lower electronic states, 2 runs (80 to 97 atoms): 65 to 106 s each on 16 vCPUs (AMD EPYC, Intel Xeon).", "RPBE single point on a slab, with a search for lower electronic states, 2 runs (80 to 97 atoms): 49 to 156 s each on 16 vCPUs (AMD EPYC, Intel Xeon).", "rev-vdW-DF2 force constants of an adsorbate by finite differences in the DFT code, 3 runs (97 atoms): 953 to 1,027 s each on 16 vCPUs (AMD EPYC, Intel Xeon)."]}